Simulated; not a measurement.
{"formula": "ZnInGaO4", "space_group": "R3m", "property": "a dopant's or impurity's charge states, levels and formation energy", "of": {"defect": "interstitial As"}, "series": ["Guests between the atoms in ZnInGaO4 (R3m)", "As between the atoms in different crystals"], "results": {"r²SCAN": {"method": {"name": "r²SCAN supercell at one k-point, searched from several starting structures in PBEsol, with more supplied afterwards, corrected for its size, and set against HSE06's band edges, with the energies of the states that are stable or nearly so from a larger supercell of 175 atoms", "program": "VASP 6.6.1 for the supercells and the alignment of the band edges, and our DFT code for the host's permittivities, gap in HSE06 and competing phases, with our own scripts for the search, the relaxations and the size correction", "known_error": "As it's run here, against 10 measured levels of interstitials (all in Si or Ge), this method was 0.08 eV off on average, or 7% of the gap (18% at worst), where guessing mid-gap is 27% off. Any that it didn't find in the gap (2) count as at its edge. That passed our mark. The tests of the method as it's run here weren't blind: the calculation, and our rules for which values count, were refined after results on those cases had been seen, though nothing was fitted to them. Formation energies were checked only for 8 interstitial 3d metals in Si, and were 0.43 eV (16%) from measured ones on average, and mostly too low.", "formation_energies": "They are VASP's, all lowered by 0.40 eV, which is our DFT code's difference from it on single points at a charge of +5, each with its own elements. That is because VASP's PAW files here are lighter. The codes' difference can change with the guest's valence and bonds, so at another charge most of that shift may not apply."}, "values": {"host_band_gap_in_HSE06_eV": 3.03, "stable_charges": [5, 3, 1, 0], "further_charges_may_be_stable": true, "transition_levels": [{"charges": "+5/+3", "above_valence_band_eV": 1.84, "below_conduction_band_eV": 1.19}, {"charges": "+3/+1", "above_valence_band_eV": 2.38, "below_conduction_band_eV": 0.65}, {"charges": "+1/0", "rests_on": "a hydrogen-like model with r²SCAN's band mass", "above_valence_band_eV": 3.0, "below_conduction_band_eV": 0.03, "kind": "shallow donor"}], "formation_energy_with_fermi_level_at_valence_band_top_eV": {"+5": -6.63, "+3": -2.95, "+2": -0.35, "+1": 1.81, "0": 4.8}, "formation_energy_with_fermi_level_in_mid_gap_eV": 0.93, "growth_for_these_energies": {"favours_the_defect": "most", "chemical_potentials_from_elements_at_0_K_eV": {"As": 0.0}, "in_equilibrium_with": ["elemental As"]}, "capture_of_a_carrier": {"charge_before": 1, "captures": "hole", "zero_phonon_line_eV": 2.15, "relaxation_energy_eV": 0.88, "mean_phonon_energy_meV": 53, "huang_rhys_factor": 16.6, "classical_barrier_to_nonradiative_capture_eV": 0.46, "emission_peak_if_radiative_eV": 1.28, "emission_width_at_300_K_eV": 0.58}}, "bader_charges": {"method": "Bader's partition of r²SCAN's density in our DFT code, on VASP's structures and spins, in units of e. They are usually much smaller than formal charges.", "by_the_cell's_charge": {"+5": {"guest": 2.85, "nearest_neighbours": [{"element": "O", "count": 4, "mean_charge": -1.24, "in_the_perfect_crystal": -1.31}]}, "+3": {"guest": 1.72, "nearest_neighbours": [{"element": "O", "count": 3, "mean_charge": -1.27, "in_the_perfect_crystal": -1.3}]}, "+1": {"guest": 0.76, "nearest_neighbours": [{"element": "O", "count": 3, "mean_charge": -1.25, "in_the_perfect_crystal": -1.3}]}}}, "second_code": {"method": "Our DFT code repeated the stable states in r²SCAN as single points on VASP's structures and spins, with its own PAW files and its own energies of the elements. It then searched each for a lower electronic state, with the spin free and the atoms held. The structures, the band edges, any change in a larger supercell and any hydrogen-like estimate are taken from the first calculation, so those aren't checked.", "levels_above_valence_band": {"(+3/+1)": {"VASP_eV": 2.38, "dft_eV": 2.44, "difference_as_percent_of_the_gap": 1.9}}, "formation_energy_from_the_elements_in_mid_gap": {"dft_eV": 0.93, "difference_as_percent": -29.7}, "search_by_charge": {"+5": "It found no state more than 0.05 eV lower.", "+3": "It found no state more than 0.05 eV lower.", "+1": "It found no state more than 0.05 eV lower."}}}, "HSE06": {"method": {"name": "HSE06 supercell at one k-point, with the atoms relaxed from where r²SCAN left them after a search in PBEsol, and also from where the other hybrid did, and from the structures that were supplied afterwards, and corrected for its size, with r²SCAN's changes of energy in a larger supercell of 175 atoms", "program": "Our DFT code, after the semilocal runs in VASP 6.6.1, with our own scripts for the search, the relaxations and the size correction", "known_error": "As it's run here, against 9 measured levels of interstitials (all in Si or Ge), this method was 0.13 eV off on average, or 12% of the gap (28% at worst), where guessing mid-gap is 26% off. Any that it didn't find in the gap (2) count as at its edge. That missed our pass mark, since it lacked over a fifth of the levels. It gave no value for 1 more. The tests of the method as it's run here weren't blind: the calculation, and our rules for which values count, were refined after results on those cases had been seen, though nothing was fitted to them."}, "values": {"host_band_gap_eV": 3.06, "stable_charges": null, "transition_levels": [{"charges": "+5/+3", "above_valence_band_eV": null, "below_conduction_band_eV": null}, {"charges": "+3/+1", "above_valence_band_eV": null, "below_conduction_band_eV": null}, {"charges": "+1/0", "above_valence_band_eV": null, "below_conduction_band_eV": null}]}}, "DD-RSH-CAM": {"method": {"name": "DD-RSH-CAM supercell at one k-point, with the atoms relaxed from where r²SCAN left them after a search in PBEsol, and also from where the other hybrid did, and from the structures that were supplied afterwards, and corrected for its size, with r²SCAN's changes of energy in a larger supercell of 175 atoms", "program": "Our DFT code, after the semilocal runs in VASP 6.6.1, with our own scripts for the search, the relaxations and the size correction", "known_error": "As it's run here, against 9 measured levels of interstitials (all in Si or Ge), this method was 0.23 eV off on average, or 20% of the gap (54% at worst), and mostly too high, where guessing mid-gap is 26% off. Any that it didn't find in the gap (2) count as at its edge. That missed our pass mark, since it lacked over a fifth of the levels. It gave no value for 1 more. The tests of the method as it's run here weren't blind: the calculation, and our rules for which values count, were refined after results on those cases had been seen, though nothing was fitted to them."}, "values": {"host_band_gap_eV": 4.49, "stable_charges": null, "transition_levels": [{"charges": "+5/+3", "above_valence_band_eV": null, "below_conduction_band_eV": null}, {"charges": "+3/+1", "above_valence_band_eV": null, "below_conduction_band_eV": null}, {"charges": "+1/0", "above_valence_band_eV": null, "below_conduction_band_eV": null}]}}}, "formation_energy_from_the_elements_in_mid_gap": {"about": "The guest comes from its element at 0 K, and any atom that it replaces returns to its own, so no compound limits their chemical potentials. The Fermi level is in the middle of HSE06's gap, and each method has its own lowest charge there. The elements have r²SCAN's structures and magnetic orders in each method, but for weak moments and moves worth under 0.05 eV, and any change that r²SCAN found in a larger supercell is added in each. Unless it's noted otherwise, the r²SCAN and rev-vdW-DF2 values are VASP's, shifted by our DFT code's difference from it on single points in r²SCAN. The HSE06 value comes from the same code and supercells as its levels, with no dispersion forces. The rev-vdW-DF2 value comes from single points in VASP on r²SCAN's structures and spins, at each charge within 0.5 eV of the lowest in r²SCAN. HSE06's and rev-vdW-DF2's formation energies haven't been checked against measurements. The shift of VASP's values is 0.40 eV downwards.", "r²SCAN": {"program": "VASP, shifted towards our DFT code", "charge": 5, "energy_eV": 0.93}, "HSE06": {"no_value": "It isn't settled in this method."}, "rev-vdW-DF2": {"program": "VASP, shifted towards our DFT code", "charge": 5, "energy_eV": 1.28}, "agreement": {"on_the_sign": "they agree", "spread_eV": 0.35, "spread_as_percent_of_the_mean_size": 32}}, "explaining_quantities": {"about": "These are for the first supercell, and the charges that came out stable, except those whose energy is only an estimate. Each functional relaxes from the last one's structure, and stops once it's predicted to gain under 8 meV more (16 in r²SCAN, after its first step), so distances may be a few hundredths of an Å off its own minimum, or still the last one's. One k-point can split bonds that should be equal, by as much as 6% for a soft centre in a narrow gap, and so a splitting of that size doesn't show a real distortion. A guest's move off its site may be false too. Orbitals are Kohn–Sham ones at the supercell's one k-point, which misses the band edges, and count from that functional's own valence-band top with no correction for the cell's charge, so they aren't transition levels. The nearest atoms needn't all be bonded.", "host_band_edges_on_r²SCAN's_structure_with_the_mean_potentials_aligned": {"r²SCAN": {"valence_band_top_eV": 0.0, "conduction_band_bottom_eV": 1.76}, "HSE06": {"valence_band_top_eV": -0.96, "conduction_band_bottom_eV": 2.07}}, "host_static_permittivity_in_r²SCAN_principal_values": [9.4, 9.4, 13.0], "r²SCAN": {"moments_and_shares": "within VASP's atomic spheres", "by_charge": {"+5": {"nearest_atoms_Å": {"O": [1.71, 1.71, 1.71, 1.73]}, "largest_move_of_a_host_atom_Å": 4.01, "the_cell's_moment_μB": 0, "highest_filled_orbital": {"eV": -0.13, "percent_on_the_guest": 0}, "lowest_empty_orbital": {"eV": 2.44, "percent_on_the_guest": 2}}, "+3": {"nearest_atoms_Å": {"O": [1.82, 1.83, 1.83], "Zn": [2.49]}, "largest_move_of_a_host_atom_Å": 0.4, "the_cell's_moment_μB": 0, "highest_filled_orbital": {"eV": 0.21, "percent_on_the_guest": 20}, "lowest_empty_orbital": {"eV": 2.71, "percent_on_the_guest": 3}}, "+1": {"nearest_atoms_Å": {"O": [1.88, 2.1, 2.14], "In": [2.49]}, "largest_move_of_a_host_atom_Å": 0.53, "the_cell's_moment_μB": 0, "highest_filled_orbital": {"eV": 1.37, "percent_on_the_guest": 31}, "lowest_empty_orbital": {"eV": 2.85, "percent_on_the_guest": 3}}}}, "HSE06": {"moments_and_shares": "Hirshfeld's and Voronoi's, in our DFT code", "by_charge": {"+5": {"is_settled": false, "nearest_atoms_Å": {"O": [1.69, 1.7, 1.7, 1.72]}, "largest_move_of_a_host_atom_Å": 3.99, "the_cell's_moment_μB": 0, "highest_filled_orbital": {"eV": -0.1, "percent_on_the_guest": 0}, "lowest_empty_orbital": {"eV": 3.79, "percent_on_the_guest": 2}}, "+3": {"is_settled": false, "nearest_atoms_Å": {"O": [1.8, 1.81, 1.81], "Zn": [2.52]}, "largest_move_of_a_host_atom_Å": 0.39, "the_cell's_moment_μB": 0, "highest_filled_orbital": {"eV": 0.71, "percent_on_the_guest": 24}, "lowest_empty_orbital": {"eV": 4.05, "percent_on_the_guest": 2}}, "+1": {"is_settled": false, "nearest_atoms_Å": {"O": [1.82, 2.06, 2.1], "In": [2.45]}, "largest_move_of_a_host_atom_Å": 0.53, "the_cell's_moment_μB": 0, "highest_filled_orbital": {"eV": 1.99, "percent_on_the_guest": 37}, "lowest_empty_orbital": {"eV": 4.15, "percent_on_the_guest": 2}}}}, "DD-RSH-CAM": {"moments_and_shares": "Hirshfeld's and Voronoi's, in our DFT code", "by_charge": {"+5": {"is_settled": false, "nearest_atoms_Å": {"O": [1.68, 1.68, 1.68, 1.71]}, "largest_move_of_a_host_atom_Å": 4.02, "the_cell's_moment_μB": 0, "highest_filled_orbital": {"eV": -0.01, "percent_on_the_guest": 0}, "lowest_empty_orbital": {"eV": 5.29, "percent_on_the_guest": 2}}, "+3": {"is_settled": false, "nearest_atoms_Å": {"O": [1.77, 1.77, 1.77], "Zn": [2.53]}, "largest_move_of_a_host_atom_Å": 0.4, "the_cell's_moment_μB": 0, "highest_filled_orbital": {"eV": 1.07, "percent_on_the_guest": 28}, "lowest_empty_orbital": {"eV": 5.51, "percent_on_the_guest": 2}}, "+1": {"is_settled": false, "nearest_atoms_Å": {"O": [1.8, 2.04, 2.07], "In": [2.45]}, "largest_move_of_a_host_atom_Å": 0.58, "the_cell's_moment_μB": 0, "highest_filled_orbital": {"eV": 2.62, "percent_on_the_guest": 40}, "lowest_empty_orbital": {"eV": 5.64, "percent_on_the_guest": 2}}}}}, "structure": {"host": {"relaxed_in": "r²SCAN", "relaxed_by": "our DFT code", "cell": {"a": 3.311, "c": 25.765}, "sites": [["Zn", "3a", 0, 0, 0], ["In", "3a", 0, 0, 0.2157], ["Ga", "3a", 0, 0, 0.4317], ["O", "3a", 0, 0, 0.0977], ["O", "3a", 0, 0, 0.3553], ["O", "3a", 0, 0, 0.5074], ["O", "3a", 0, 0, 0.9235]], "starting_structure": "a calculated one from the Materials Project"}, "defect_in_r²SCAN": {"supercell_vectors_Å": [[-4.966, -8.601, 0.0], [4.966, -8.601, 0.0], [-1.655, -4.779, 8.588]], "the_16_nearest_atoms_from_the_guest_by_charge_Å": {"+5": [["O", 1.42, -0.82, 0.46], ["O", 0.01, 1.65, 0.47], ["O", -1.42, -0.83, 0.47], ["O", -0.03, 0.02, -1.73], ["O", -0.02, 0.02, 2.6], ["Zn", 3.29, 0.05, 0.06], ["Zn", 1.6, -2.88, 0.06], ["Zn", -3.34, -0.14, 0.25], ["Zn", -1.53, 2.97, 0.25], ["Zn", 1.69, 2.9, 0.12], ["Zn", -1.67, -2.92, 0.12], ["Ga", 1.6, -0.92, 2.85], ["Ga", -1.65, -0.93, 2.83], ["Ga", -0.02, 1.9, 2.83], ["In", -1.71, -0.96, -2.92], ["In", -0.02, 1.97, -2.92]], "+3": [["O", 1.39, -0.8, -0.87], ["O", -1.42, -0.8, -0.83], ["O", -0.02, 1.64, -0.83], ["Zn", 1.73, -1.0, 1.48], ["Zn", -0.04, 2.05, 1.45], ["Zn", -1.8, -0.99, 1.44], ["O", -1.73, 0.99, 1.71], ["O", 1.69, 1.01, 1.75], ["O", -0.03, -1.97, 1.75], ["In", -1.77, 1.02, -2.19], ["In", 1.72, 1.01, -2.26], ["In", -0.02, -2.0, -2.25], ["O", -0.04, 0.02, -3.02], ["O", 3.22, 1.9, -0.89], ["O", -0.04, -3.74, -0.89], ["O", -3.3, 1.9, -0.87]], "+1": [["O", 0.92, 0.57, 1.53], ["O", 0.92, -1.82, -0.49], ["O", -1.13, 1.74, -0.51], ["In", 1.04, 0.61, -2.17], ["Zn", 0.93, -1.86, 1.46], ["Zn", -1.13, 1.75, 1.46], ["O", -2.46, -1.41, -0.76], ["Zn", -2.38, -1.35, 1.21], ["O", -0.79, -0.47, -2.85], ["In", -2.44, 0.54, -1.8], ["In", -0.79, -2.38, -1.81], ["O", 2.68, 1.56, -0.78], ["O", -2.55, 0.52, 1.87], ["O", -0.86, -2.49, 1.87], ["Zn", 2.63, 1.53, 1.15], ["In", 2.56, -2.35, -1.76]]}}}, "notes": {"on all the methods": ["Charges from +5 to −3 were calculated, in a supercell of 63 atoms whose images lie 9.9 Å apart. There, at one mean-value k-point, away from Γ, VASP relaxed 211 defect structures with PBEsol, and then, with r²SCAN, the best at each charge that the defect held. A relaxation stops, often at its first step in the second functional, once it is predicted to gain under 4 meV more in the first or 8 meV in the second (16 after its first step), and that gain is counted. One that runs out of steps may have up to 50 meV left. The size correction (after Kumagai and Oba) uses a static permittivity of 9.4 to 13.0 by axis. Of the structures in PBEsol, 120 began from random places, at charges of +5, +4, +3, +2 and +1, and 14 of these came to no usable end. An earlier best structure at each such charge was also relaxed further in PBEsol, towards a tolerance of 0.2 meV. Where PBEsol left other forms near the best there, the lowest few were relaxed in r²SCAN too. Last, eight in PBEsol began from the best structure of a nearby charge. That stage, with its finds carried to nearby charges, lowered the first supercell's own state by 1.94 eV at +5 and 0.44 eV at +4. Since the first supercell's size can decide between close structures, one more of them, at a charge of +3, was relaxed in r²SCAN in a larger one too. No clearly lower state came of that. After all that, one more structure was supplied, since other runs of ours suggested a lower state or a further stable charge. At +5 there was one that we had relaxed from HSE06's structure in a first pass. That one was relaxed in r²SCAN in the first supercell and, if it was sound there, in the larger one, which decides. That lowered r²SCAN's own state by 0.79 eV at +5. No such find was supplied at other charges, whose changes in the larger supercell stay as they were.", "But for what was supplied, only its likeliest places and some random ones were calculated, so a lower one may have been missed.", "A guest that takes a host atom's site, and leaves that atom between the others, can count as this defect too, but the search often misses such forms. The values aren't compared with those of the two as separate defects, which may cost less.", "At a charge of +5 it has in effect taken one Zn's site in the first supercell, so the atom without a site is the host's.", "Only the nearest neighbours are listed, so longer bonds may be left out.", "Every value leaves out spin–orbit coupling, which in r²SCAN narrows the host's gap by 0.02 eV (1%).", "The host was relaxed with its symmetry kept. On a coarser k-mesh that both codes took, VASP's gap with the supercell's PAW files differs from our DFT code's in HSE06 by −0.051 eV (−1.7%), and in DD-RSH-CAM by −0.065 eV (−1.5%). The conduction-band bottom is set by our DFT code's gap, so depths below it from VASP's cells would change by as much against VASP's own.", "DD-RSH-CAM's share of exact exchange comes from the electronic permittivity in r²SCAN, and wasn't made self-consistent. Fitted to the screening in the random-phase approximation on r²SCAN's bands, its inverse range is 1.45 Å⁻¹.", "The search can still miss a lower structure. In 91 settled defects of a random sample, twelve further random starting structures at each charge that they held lowered the least energy at some Fermi level by over 0.1 eV in 11, in r²SCAN's first supercell. The median of those falls was 0.4 eV (17% of the gap), and the largest 1.9 eV. Counting unstable charges too, 27 of 424 states fell by over 0.1 eV. This record's search had one more round than was tested there, and how often that still misses a structure wasn't measured.", "At a charge of +4, the search's last stage replaced its earlier state, for a gain of under 0.5 eV. That earlier state could still be the lower in a larger supercell or a hybrid.", "To scale any error here, 0.1 eV is 3.3% of this crystal's gap in HSE06. The tests and other runs of ours that the methods' notes cite mostly used earlier builds of the programs."], "on r²SCAN": ["Aligned by the mean electrostatic potential, HSE06's valence-band top lies 0.96 eV below r²SCAN's, and its conduction-band bottom 0.32 eV above r²SCAN's, whose gap is 1.76 eV with the supercell's settings. Unless it is said below, a deep level stays put while those edges move, so its depth changes by that edge's shift.", "With r²SCAN, VASP also relaxed the states that are stable or nearly so in a larger supercell, of 175 atoms whose images lie 12.8 Å apart, and corrected them likewise. That changed their energies by +0.61 eV at +5, −0.25 eV at +3, −0.29 eV at +2 and −0.27 eV at +1. One more state was run in that cell, but at a charge of +4, a carrier that was held in the first cell didn't stay localised there by our test, which can be too strict, so its energy is less sure. The results include those changes, while the structures and the relaxation that follows a capture are the first cell's. Any other charge takes the change of the nearest one that was repeated. Counting from the valence-band top, the first cell alone gave (+5/+3) unsettled at 2.27 eV; (+3/+1) at 2.39 eV; (+1/0) shallow, about 0.029 eV from the conduction-band bottom by a hydrogen-like model. A still larger cell might move the formation energy by up to as much again, either way.", "The level (+5/+3) is where those two charges cross, but the charge +4 may be stable between them, since no state was found that holds its electron, but with a calculated band mass of 0.23 free-electron masses that would be bound too tightly for a hydrogen-like model. The charge of +3 may not be stable at all, since the state at a charge of +4 may lie lower. The level (+3/+1) takes more than one electron at once (negative U), and there the charge +2 lies 0.23 eV higher. The level (+1/0) is shallow: no deeper state of its electron was found by a search that began in PBEsol, and a hydrogen-like model with a calculated band mass of 0.23 free-electron masses binds it by roughly 0.029 eV.", "At a charge of +1, it has 3 O at 1.88 to 2.14 Å. At a charge of +3, it has 3 O at 1.83 Å. At a charge of +5, it has 4 O at 1.71 to 1.73 Å, and one Zn atom has moved 4.0 Å away from it.", "At a charge of +1 the defect can capture a hole from the valence-band top, which frees 2.15 eV. The atoms then move, by 2.0 amu^½ Å in mass-weighted distance, and give 0.88 eV to phonons, so the emission peaks at 1.28 eV. Of that relaxation, 0.34 eV is the correction for the cell's size, mostly for the ions' polarisation beyond it. The motion and its forces are only those within the cell. By the forces that set off that motion, the phonons' mean energy is 53 meV, and so the Huang–Rhys factor is 17. That makes the band 0.51 eV wide at half its height in the cold, and 0.58 eV at 300 K. The two states' parabolas cross 0.46 eV up, which is the classical barrier to capture without light. Any error in HSE06's gap passes into these energies. This capture is at the level (+2/+1), 2.15 eV above the valence-band top and 0.87 eV below the conduction-band bottom. That isn't among the levels above, since the state at a charge of +2 misses being stable by 0.23 eV where it comes nearest. In that state, with one unpaired electron and 34% of the atoms' spin on one As, it has 3 O at 1.81 to 2.05 Å. Stiff modes rule the phonons' mean energy, so the Huang–Rhys factor is a lower bound. The hole is taken from its band's edge, though by this method it first traps itself in this crystal, by perhaps 0.25 eV, which would lower the zero-phonon line by as much. In our tests of an earlier version of this method in GaN, emission peaks were 0.15 to 0.9 eV too low, or 4 to 26% of its gap.", "At a charge of +5 the correction for the cell's size is 4.8 eV. It takes the charge as a point, and hasn't been tested here at so high a charge, so what rests on that state is less sure than usual.", "These further numbers aren't settled. By r²SCAN's own states, at +5, +4, +3, +2, +1 and −1, (+5/+4) lies 0.07 eV inside the conduction band.", "With the Fermi level at the valence-band top, the formation energy is 9.14 eV at a charge of −1. By these runs that charge is never stable, and in a larger cell the defect may not keep it.", "The size correction reaches 4.8 eV in the first supercell, so the energy at a charge of +5 and +3 is less sure. HSE06 often makes so wide a gap too narrow, by a few tenths of an eV or, in the widest, by over 2 eV, so levels may lie further from one edge or both than is given, and one just inside the true gap may be missed. The edges' error also passes into the formation energies of charged states, and of those with a shallow or localised carrier.", "The chemical potentials rest on energies at 0 K in r²SCAN, by our DFT code, of the elements, the host and any competing phases, each relaxed within its symmetry and searched for lower magnetic states in small cells. Those phases were picked from lists of known and predicted crystals by earlier calculations and learned potentials' estimates, so one may have been missed. Unmeasured cells that seem to be only the host with a little of the guest weren't counted."], "on HSE06": ["Our DFT code then relaxed the perfect cell and nine of the defect's structures in HSE06, on the same lattice. The perfect cell's atoms moved by up to 0.01 Å, which gained 0.02 eV, and the defect's structures were given the same moves beforehand. The valence-band top and the gap of 3.06 eV are HSE06's by our DFT code for the crystal's own cell, whose atoms were relaxed likewise, but on a k-mesh and with its symmetry kept. That widened the gap by 0.03 eV.", "At each structure's end our DFT code searched for a lower electronic state, with the net spin free. The atoms were held in that search, so it can miss a state that is lower only once they have moved. For the states that count it found none more than 0.03 eV lower.", "At a charge of +2 the defect was also relaxed from the structure and spin that it has in DD-RSH-CAM, which gave no clearly lower state that it holds tightly. Last, this hybrid relaxed the defect straight from each supplied structure. At +5 that gave no clearly lower state that is counted.", "With r²SCAN, VASP also relaxed the states that are stable or nearly so in a larger supercell, of 175 atoms whose images lie 12.8 Å apart, and corrected them likewise. That changed their energies by +0.61 eV at +5, −0.25 eV at +3, −0.29 eV at +2 and −0.27 eV at +1. One more state was run in that cell, but at a charge of +4, a carrier that was held in the first cell didn't stay localised there by our test, which can be too strict, so its energy is less sure. HSE06 wasn't run in that cell, and its energies at those charges are given the same changes. Any other charge takes the change of the nearest one that was repeated.", "As the Fermi level rises through the gap, the defect's charge seems to go from +5 to +3, then +1, then 0. (+5/+3) isn't settled: at a charge of +4, no state was found that holds its electron, but with a calculated band mass of 0.23 free-electron masses that would be bound too tightly for a hydrogen-like model. Whatever that state's energy, the charges +5 and +3 cross 1.94 eV above the valence-band top and 1.12 eV below the conduction-band bottom. The charge of +3 may not be stable at all, since the state at a charge of +4 may lie lower. (+3/+1) isn't settled, and came out 2.49 eV above the valence-band top and 0.57 eV below the conduction-band bottom. It takes more than one electron at once (negative U), and there the charge +2 lies 0.36 eV higher. (+1/0) is shallow: no deeper state of its electron was found, and a hydrogen-like model with a calculated band mass of 0.23 free-electron masses binds it by roughly 0.029 eV. No negative state was found to be stable in the gap.", "Counting from the valence-band top, the study from r²SCAN's energies, in HSE06's gap of 3.03 eV on r²SCAN's structure, has (+5/+3) unsettled at 1.84 eV; (+3/+1) at 2.38 eV; (+1/0) shallow, about 0.029 eV from the conduction-band bottom by a hydrogen-like model.", "At a charge of +1, it has 3 O at 1.82 to 2.10 Å. At a charge of +3, it has 3 O at 1.80 Å. At a charge of +5, it has 4 O at 1.69 to 1.72 Å, and one Zn atom has moved 4.0 Å away from it.", "In HSE06 some of the charge is in a band at a charge of 0, so that state is left out.", "The defect's own relaxation in HSE06 gained 0.88 eV at +5, 0.13 eV at +4, 0.06 eV at +3, 0.16 eV at +2, 0.13 eV at +1 and 0.04 eV at −1.", "The following capture's numbers are only for information, and aren't settled, since one of its two states isn't counted as stable. At a charge of +1 the defect can capture a hole from the valence-band top, which frees 2.13 eV. The atoms then move, by 2.2 amu^½ Å in mass-weighted distance, and give 0.88 eV to phonons, so the emission peaks at 1.25 eV. Of that relaxation, 0.35 eV is the correction for the cell's size, mostly for the ions' polarisation beyond it. The motion and its forces are only those within the cell. By the forces that set off that motion, the phonons' mean energy is 58 meV, and so the Huang–Rhys factor is 15. That makes the band 0.53 eV wide at half its height in the cold, and 0.59 eV at 300 K. The two states' parabolas cross 0.45 eV up, which is the classical barrier to capture without light. Any error in HSE06's gap passes into these energies. This capture is at the level (+2/+1), 2.13 eV above the valence-band top and 0.93 eV below the conduction-band bottom. That isn't among the levels above, since the state at a charge of +2 misses being stable by 0.36 eV where it comes nearest. In that state, with one unpaired electron and 44% of the atoms' spin on one As, it has 3 O at 1.76 to 2.03 Å.", "At a charge of +5 the correction for the cell's size is 3.2 eV. It takes the charge as a point, and hasn't been tested here at so high a charge, so what rests on that state is less sure than usual.", "These further numbers aren't settled. A state at a charge of 0 isn't counted, since some of the charge is in a band. If it is counted, then by HSE06's own states, at +5, +4, +3, +2, +1, 0 and −1, (+5/+4) lies 0.35 eV inside the conduction band, and (+1/0) lies 0.76 eV inside the conduction band. The energy of so spread an electron depends on the cell. At its one k-point, the perfect crystal's lowest empty level lies 0.99 eV above the conduction-band bottom, and the electron gains up to 0.18 eV by exchange with itself.", "HSE06 often makes so wide a gap too narrow, by a few tenths of an eV or, in the widest, by over 2 eV, so levels may lie further from one edge or both than is given, and one just inside the true gap may be missed."], "on DD-RSH-CAM": ["Our DFT code then relaxed the perfect cell and nine of the defect's structures in DD-RSH-CAM, on the same lattice. The perfect cell's atoms moved by up to 0.02 Å, which gained 0.06 eV, and the defect's structures were given the same moves beforehand. The valence-band top and the gap of 4.49 eV are DD-RSH-CAM's by our DFT code for the crystal's own cell, whose atoms were relaxed likewise, but on a k-mesh and with its symmetry kept. That widened the gap by 0.06 eV. DD-RSH-CAM's share of exact exchange falls from 100% at short range to 24% at long range, which is the inverse of the crystal's electronic permittivity, and is half way between at 0.3 Å.", "At each structure's end our DFT code searched for a lower electronic state, with the net spin free. The atoms were held in that search, so it can miss a state that is lower only once they have moved. For the states that count it found none more than 0.03 eV lower.", "At a charge of +2 the defect was also relaxed from the structure and spin that it has in HSE06, which gave no clearly lower state that it holds tightly. Last, this hybrid relaxed the defect straight from each supplied structure. At +5 that gave no clearly lower state that is counted.", "With r²SCAN, VASP also relaxed the states that are stable or nearly so in a larger supercell, of 175 atoms whose images lie 12.8 Å apart, and corrected them likewise. That changed their energies by +0.61 eV at +5, −0.25 eV at +3, −0.29 eV at +2 and −0.27 eV at +1. One more state was run in that cell, but at a charge of +4, a carrier that was held in the first cell didn't stay localised there by our test, which can be too strict, so its energy is less sure. DD-RSH-CAM wasn't run in that cell, and its energies at those charges are given the same changes. Any other charge takes the change of the nearest one that was repeated.", "As the Fermi level rises through the gap, the defect's charge seems to go from +5 to +3, then +1, then 0. (+5/+3) isn't settled: at a charge of +4, no state was found that holds its electron, but with a calculated band mass of 0.23 free-electron masses that would be bound too tightly for a hydrogen-like model. Whatever that state's energy, the charges +5 and +3 cross 3.12 eV above the valence-band top and 1.36 eV below the conduction-band bottom. The charge of +3 may not be stable at all, since the state at a charge of +4 may lie lower. (+3/+1) isn't settled, and came out 3.67 eV above the valence-band top and 0.82 eV below the conduction-band bottom. It takes more than one electron at once (negative U), and there the charge +2 lies 0.33 eV higher. (+1/0) is shallow: no deeper state of its electron was found, and a hydrogen-like model with a calculated band mass of 0.23 free-electron masses binds it by roughly 0.029 eV. No negative state was found to be stable in the gap (though the crossing (+1/−1) lies only 0.41 eV inside the conduction band).", "Counting from the valence-band top, the study from r²SCAN's energies, in HSE06's gap of 3.0 eV, has (+5/+3) unsettled at 1.84 eV; (+3/+1) at 2.38 eV; (+1/0) shallow, about 0.029 eV from the conduction-band bottom by a hydrogen-like model. That puts (+3/+1) 0.65 eV below HSE06's conduction-band bottom.", "At a charge of +1, it has 3 O at 1.80 to 2.07 Å. At a charge of +3, it has 3 O at 1.77 Å. At a charge of +5, it has 4 O at 1.68 to 1.71 Å, and one Zn atom has moved 4.0 Å away from it.", "In DD-RSH-CAM some of the charge is in a band at a charge of 0, so that state is left out.", "The defect's own relaxation in DD-RSH-CAM gained 1.09 eV at +5, 0.38 eV at +4, 0.23 eV at +3, 0.45 eV at +2, 0.28 eV at +1 and 0.11 eV at −1.", "The following capture's numbers are only for information, and aren't settled, since one of its two states isn't counted as stable. At a charge of +1 the defect can capture a hole from the valence-band top, which frees 3.33 eV. The atoms then move, by 3.4 amu^½ Å in mass-weighted distance, and give 1.03 eV to phonons, so the emission peaks at 2.30 eV. Of that relaxation, 0.37 eV is the correction for the cell's size, mostly for the ions' polarisation beyond it. The motion and its forces are only those within the cell. By the forces that set off that motion, the phonons' mean energy is 58 meV, and so the Huang–Rhys factor is 18. That makes the band 0.57 eV wide at half its height in the cold, and 0.64 eV at 300 K. The two states' parabolas cross 1.3 eV up, which is the classical barrier to capture without light. Any error in DD-RSH-CAM's gap passes into these energies. This capture is at the level (+2/+1), 3.33 eV above the valence-band top and 1.15 eV below the conduction-band bottom. That isn't among the levels above, since the state at a charge of +2 misses being stable by 0.33 eV where it comes nearest. In that state, with one unpaired electron and 46% of the atoms' spin on one As, it has 3 O at 1.73 to 1.96 Å, and one In atom has moved 0.8 Å away from it.", "At a charge of +5 the correction for the cell's size is 3.2 eV. It takes the charge as a point, and hasn't been tested here at so high a charge, so what rests on that state is less sure than usual.", "These further numbers aren't settled. A state at a charge of 0 isn't counted, since some of the charge is in a band. If it is counted, then by DD-RSH-CAM's own states, at +5, +4, +3, +2, +1, 0 and −1, (+5/+4) lies 0.22 eV inside the conduction band, and (+1/0) lies 0.49 eV inside the conduction band. The energy of so spread an electron depends on the cell. At its one k-point, the perfect crystal's lowest empty level lies 1.03 eV above the conduction-band bottom, and the electron gains up to 0.48 eV by exchange with itself.", "In our tests on oxides of Zn, Cd or main-group metals, DD-RSH-CAM's gap was usually wider than the measured one, in nine of them by 0.7 eV on average. So this gap may be too wide, and levels may lie nearer one edge or both than is given."]}, "run_times": ["HSE06 single point, with a search for lower states, in our DFT code (63 atoms): 171 s on 8 vCPUs (AMD EPYC).", "HSE06 relaxation, with a search for lower states, in our DFT code, 8 runs (63 to 64 atoms): 124 to 1,316 s each on 8 vCPUs (AMD EPYC, Intel Xeon).", "HSE06 band edges of the host in our DFT code (7 atoms): 11 s on 16 vCPUs (AMD EPYC).", "HSE06 relaxation of the host's own cell in our DFT code (7 atoms): 36 s on 8 vCPUs (AMD EPYC).", "HSE06 band edges of the host in our DFT code (7 atoms): 19 s on 8 vCPUs (AMD EPYC).", "HSE06 relaxation, with a search for lower states, in our DFT code (64 atoms): 17 s on one H100.", "HSE06 relaxation, with a search for lower states, in our DFT code, 2 runs (64 atoms): 20 to 24 s each on one H200.", "DD-RSH-CAM single point, with a search for lower states, in our DFT code (63 atoms): 296 s on 8 vCPUs (AMD EPYC).", "DD-RSH-CAM relaxation, with a search for lower states, in our DFT code, 7 runs (63 to 64 atoms): 214 to 4,007 s each on 8 vCPUs (AMD EPYC, Intel Xeon).", "DD-RSH-CAM band edges of the host in our DFT code (7 atoms): 19 s on 16 vCPUs (AMD EPYC).", "DD-RSH-CAM relaxation of the host's own cell in our DFT code (7 atoms): 60 s on 8 vCPUs (AMD EPYC).", "DD-RSH-CAM band edges of the host in our DFT code (7 atoms): 63 s on 8 vCPUs (Intel Xeon).", "DD-RSH-CAM relaxation, with a search for lower states, in our DFT code, 2 runs (64 atoms): 27 to 43 s each on one H100.", "DD-RSH-CAM relaxation, with a search for lower states, in our DFT code, 2 runs (64 atoms): 24 to 48 s each on one H200.", "HSE06 single point, with a search for lower states, in our DFT code (64 atoms): 16 s on one H100.", "DD-RSH-CAM single point, with a search for lower states, in our DFT code (64 atoms): 24 s on one H100.", "HSE06 single point of a reference in our DFT code (2 atoms): 57 s on 8 vCPUs (AMD EPYC).", "r²SCAN single point, with a search for lower states, in our DFT code, 4 runs (63 to 64 atoms): 30 to 53 s each on 8 vCPUs (AMD EPYC, Intel Xeon).", "r²SCAN single point of a reference in our DFT code (2 atoms): 6 s on 8 vCPUs (AMD EPYC)."]}